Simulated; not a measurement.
{"formula": "V2Te9", "space_group": "C2/c", "property": "refractive index and optical absorption", "method": {"name": "r²SCAN+rVV10 by independent particles, moved to HSE06's gap, without excitons, local fields, phonons or spin–orbit coupling", "program": "dft", "known_error": "We have no test on magnets, and in our tests on 54 other crystals with direct gaps over 1.2 eV, it missed the refractive index measured below the gap by 3% on average."}, "notes": ["In a magnet one shift for all transitions is crude, and those within an ion's own shell, which colour many such crystals, are missing. Local fields would lower the index and the absorption most for light polarised perpendicular to its chains. If p, d or f levels of Te form a band edge, spin–orbit coupling mixes them, which can brighten a weak or forbidden transition, though not one that parity forbids.", "HSE06 can open a false gap in a magnetic chalcogenide, pnictide or intermetallic compound of V, Cr, Fe, Co or Ni that is really a metal, or make a real gap far too wide: in one of our tests three times the measured one.", "The onsets share the error of HSE06's gap. In our tests on 44 magnetic insulators of 3d metals, HSE06 missed the measured gap, mostly an edge of absorption, by 0.7 eV on average, and was usually too wide.", "The remaining notes are on the crystal's structure and ground state.", "Without a U, the gap in r²SCAN+rVV10 of a compound with moments on an open d shell can be several times too narrow.", "r²SCAN+rVV10 can choose the wrong magnetic order, or give one to a crystal that really has none."], "values": {"refractive_index_at_long_wavelengths": 3.83, "electronic_permittivity": 14.7, "refractive_index_at_589_nm": 3.91, "refractive_index_at_589_nm_by_polarisation": {"at 38° from a": 3.8, "at 41° from c": 4.12, "along b": 3.96}, "birefringence_at_long_wavelengths": 1.054, "birefringence_at_589_nm": 0.327, "abbe_number": null, "onset_of_direct_absorption_at_1_per_μm_eV": 0.98, "onset_above_band_gap_eV": 0.16, "onset_of_direct_absorption_at_10_per_μm_eV": 1.25, "direct_absorption_at_589_nm_per_μm": 35, "efficiency_of_an_ideal_solar_cell_0.5_μm_thick_by_direct_absorption_percent": 24.3}, "structure": {"cell": {"a": 11.591, "b": 13.479, "c": 8.926, "beta": 93.46}, "sites": [["V", "8f", 0.1244, 0.2348, 0.4126], ["Te", "4e", 0, 0.086, 0.25], ["Te", "8f", 0.0648, 0.1515, 0.9484], ["Te", "8f", 0.1009, 0.3202, 0.1185], ["Te", "8f", 0.1637, 0.3362, 0.684], ["Te", "8f", 0.2469, 0.4163, 0.4386]], "relaxed_in": "r²SCAN+rVV10", "starting_structure": "a guess, made by putting other elements into another crystal's structure, and relaxing or resizing it with learned potentials"}, "ground_state": {"method": "r²SCAN+rVV10", "program": "dft", "energy_above_hull_meV_per_atom": 89, "magnetic_order": "antiferromagnetic"}, "notes_on_the_results": {"notes": ["Every transition is moved up by 0.40 eV, which makes the least direct gap 0.92 eV, as in HSE06. The band gap in HSE06 is 0.81 eV, and without phonons nothing is absorbed between the two.", "The transition across r²SCAN+rVV10's least direct gap is weak: its Kane energy 2|p|²/m is 0.06 eV, as a mean over polarisations. That is summed over the 2 transitions within about 0.03 eV of the lowest. The first transition at that point whose mean Kane energy is 1 eV or more lies 0.92 eV higher.", "The polarisations' onsets lie close together: their spread, from where one reaches 1 per μm to where all do, is 0.07 eV.", "Up to 8 eV, the mean ε₂, smoothed, has a peak of 15 at 3.1 eV.", "Light of 589 nm lies above the direct gap, so the index there is the real part of a complex one, which we haven't tested and which can change fast with the wavelength. The mean index doesn't rise from 656 nm to 486, where it is 4.21 and 3.82, so it has no Abbe number.", "Sunlight (AM1.5G) offers 53.7 mA/cm² above the band gap of 0.81 eV, of which a film 500 nm thick on a mirror, with no reflection at its front, absorbs 50.0 by direct transitions. With only the radiative loss of a perfect absorber with that gap, a film's efficiency would be 24.3%."]}, "run_times": {"this_property": ["HSE06 single point with band energies (44 atoms, 4 k-points, bands at 3 k-points, spin-polarised): 3.1 min on 32 vCPUs (AMD EPYC).", "PBEsol+U single point, 6 runs (44 atoms, 2 k-points, spin-polarised): 27 to 37 s each on 4 vCPUs (AMD EPYC), summing to 3.4 min.", "PBEsol+U search for the lowest filling of the orbitals (44 atoms, 2 k-points, spin-polarised, light settings): 52 s on 4 vCPUs (AMD EPYC).", "HSE06 single point (44 atoms, 4 k-points, spin-polarised): 22 min on 32 vCPUs (AMD EPYC).", "r²SCAN+rVV10 single point with independent-particle optics (44 atoms, 36 k-points, 280 empty bands, spin-polarised): 1.9 h on 32 vCPUs (AMD EPYC).", "r²SCAN+rVV10 single point with independent-particle optics (44 atoms, 36 k-points, 1 k-point for the optics, 110 empty bands, spin-polarised): 10 min on 16 vCPUs (AMD EPYC).", "Together these used 77 vCPU-hours."]}}